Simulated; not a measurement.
{"material": "amorphous Al₀.₇Ga₀.₃O₁.₅ on GaN", "family": "amorphous insulators on GaN and silicon carbide", "design": {"channel": "GaN", "host": "Al", "guest": "Ga", "share": 0.3, "nitrogen": 0}, "what": "one periodic stack of amorphous Al₀.₇Ga₀.₃O₁.₅ and GaN(0001), with two interfaces", "formula": "Al35Ga135H18N120O84", "method": "Quenched from the melt with the learned potential PET-MAD, and partly relaxed in r²SCAN with the channel's inner planes held. The barriers use this stack's line-up, HSE06 edges for the channel, and dielectric-dependent PBE0 edges for the vibrating glass. The channel is two mirrored halves, whose backs are capped with hydrogen and face each other across a gap.", "check_against_measurements": {"summary": "Barriers for holes were compared with 18 photoemission values from three groups, mostly of simple oxides on GaN. A change of insulator within one group's values was 0.63 eV off, against 1.03 eV for predicting no change, but among the metal oxides alone it was hardly better than predicting no change. Barriers for electrons failed the same check (1.6 eV off, no better than no change), and oxynitrides, the interface's own dipole and the other properties are unchecked.", "properties": {"barrier for holes": {"bar": "missed, with an error in a change of 0.63 eV, where 0.5 was allowed and predicting no change gives 1.03", "least_change_taken_as_resolved": "0.65 eV"}}, "failed": {"barrier for electrons": "an error in a change of 1.63 eV, against a bar of 0.50 and 1.60 for predicting no change"}}, "known_limit": "Against 12 measured cases on GaN and SiC, ten of this method's conduction edges were within about 0.8 eV, as often high as low. MgO's was about 3 eV too low, and that of an oxide of Al and Ti 1.5 eV too high. So a change in the barrier for electrons between insulators was no better than predicting none.", "caveats": ["By our own rule, a cell is partly crystallised if its cations' strongest Bragg peak is over half a perfect crystal's. Glassy ones have 0.15 to 0.4 of it, and some lie between.", "The hybrid's gaps of these glasses can miss those of real films by about 2 eV either way. Silica's is 9.9 eV against a measured 8.9 (Afanas'ev and Stesmans, 2000), and MgO's barriers on GaN are 2.3 eV for holes and 0.1 for electrons, against a measured 1.2 and 2.8 (Supardan and colleagues, 2019)."], "against_photoemission": "This very pair wasn't compared. In the check's Al₂O₃ on GaN, the insulator's conduction edge over the channel's valence edge is 0.13 eV above the median of 3 series of measurements (whose values span 0.8 eV), and the barrier for holes is within 0.1 eV of the median of 2 series of measurements (whose values span 0.8 eV). This design may miss by another amount.", "quench_ps": 14.1, "partly_crystallised": false, "strongest_bragg_peak_of_the_cations": 0.241, "barriers_ev": {"electrons": 1.586, "holes": 1.47}, "r2scan_gap_at_one_k_point_ev": 2.189, "largest_force_left_ev_angstrom": 0.045, "structure_from_learned_potential": {"lattice_angstrom": [[9.567, 5.524, 0.0], [-9.567, 5.524, 0.0], [0.0, 0.0, 45.657]], "sites_fractional": [["Ga", 0.9976, 0.4986, 0.6136], ["Ga", 0.165, 0.8313, 0.616], ["Ga", 0.9995, 0.9933, 0.6147], ["Ga", 0.1677, 0.3325, 0.6133], ["Ga", 0.3437, 0.6755, 0.6129], ["Ga", 0.3367, 0.1758, 0.6159], ["Ga", 0.5001, 0.5048, 0.6169], ["Ga", 0.6709, 0.8383, 0.615], ["Ga", 0.5041, 0.0036, 0.614], ["Ga", 0.6695, 0.3342, 0.6123], ["Ga", 0.8305, 0.6595, 0.6132], ["Ga", 0.839, 0.1631, 0.6157], ["N", 0.1695, 0.667, 0.6015], ["N", 0.3334, 0.0038, 0.6029], ["N", 0.166, 0.1635, 0.6012], ["N", 0.3341, 0.5009, 0.6008], ["N", 0.5081, 0.842, 0.5986], ["N", 0.5025, 0.3388, 0.6006], ["N", 0.666, 0.6685, 0.6015], ["N", 0.8382, 0.0001, 0.6], ["N", 0.6738, 0.1682, 0.6008], ["N", 0.8341, 0.4978, 0.5984], ["N", 0.9997, 0.8285, 0.6002], ["N", 0.0017, 0.3327, 0.6003], ["Ga", 0.167, 0.6668, 0.5581], ["Ga", 0.3331, 0.0006, 0.5586], ["Ga", 0.1664, 0.1657, 0.558], ["Ga", 0.334, 0.5, 0.5579], ["Ga", 0.5017, 0.8349, 0.5569], ["Ga", 0.5, 0.3345, 0.5579], ["Ga", 0.666, 0.6669, 0.5582], ["Ga", 0.8339, 0.0001, 0.5577], ["Ga", 0.6682, 0.1666, 0.5578], ["Ga", 0.8335, 0.4998, 0.5566], ["Ga", 0.0001, 0.8328, 0.5577], ["Ga", 0.9997, 0.3328, 0.5577], ["N", 0.0, 0.5, 0.5436], ["N", 0.1667, 0.8333, 0.5436], ["N", 0.0, 0.0, 0.5436], ["N", 0.1667, 0.3333, 0.5436], ["N", 0.3333, 0.6667, 0.5436], ["N", 0.3333, 0.1667, 0.5436], ["N", 0.5, 0.5, 0.5436], ["N", 0.6667, 0.8333, 0.5436], ["N", 0.5, 0.0, 0.5436], ["N", 0.6667, 0.3333, 0.5436], ["N", 0.8333, 0.6667, 0.5436], ["N", 0.8333, 0.1667, 0.5436], ["Ga", 0.0, 0.5, 0.5008], ["Ga", 0.1667, 0.8333, 0.5008], ["Ga", 0.0, 0.0, 0.5008], ["Ga", 0.1667, 0.3333, 0.5008], ["Ga", 0.3333, 0.6667, 0.5008], ["Ga", 0.3333, 0.1667, 0.5008], ["Ga", 0.5, 0.5, 0.5008], ["Ga", 0.6667, 0.8333, 0.5008], ["Ga", 0.5, 0.0, 0.5008], ["Ga", 0.6667, 0.3333, 0.5008], ["Ga", 0.8333, 0.6667, 0.5008], ["Ga", 0.8333, 0.1667, 0.5008], ["N", 0.1667, 0.6667, 0.4867], ["N", 0.3333, 1.0, 0.4867], ["N", 0.1667, 0.1667, 0.4867], ["N", 0.3333, 0.5, 0.4867], ["N", 0.5, 0.8333, 0.4867], ["N", 0.5, 0.3333, 0.4867], ["N", 0.6667, 0.6667, 0.4867], ["N", 0.8333, 1.0, 0.4867], ["N", 0.6667, 0.1667, 0.4867], ["N", 0.8333, 0.5, 0.4867], ["N", 0.0, 0.8333, 0.4867], ["N", 1.0, 0.3333, 0.4867], ["Ga", 0.1667, 0.6667, 0.4439], ["Ga", 0.3333, 1.0, 0.4439], ["Ga", 0.1667, 0.1667, 0.4439], ["Ga", 0.3333, 0.5, 0.4439], ["Ga", 0.5, 0.8333, 0.4439], ["Ga", 0.5, 0.3333, 0.4439], ["Ga", 0.6667, 0.6667, 0.4439], ["Ga", 0.8333, 1.0, 0.4439], ["Ga", 0.6667, 0.1667, 0.4439], ["Ga", 0.8333, 0.5, 0.4439], ["Ga", 0.0, 0.8333, 0.4439], ["Ga", 1.0, 0.3333, 0.4439], ["N", 0.0, 0.5, 0.4299], ["N", 0.1667, 0.8333, 0.4299], ["N", 0.0, 0.0, 0.4299], ["N", 0.1667, 0.3333, 0.4299], ["N", 0.3333, 0.6667, 0.4299], ["N", 0.3333, 0.1667, 0.4299], ["N", 0.5, 0.5, 0.4299], ["N", 0.6667, 0.8333, 0.4299], ["N", 0.5, 0.0, 0.4299], ["N", 0.6667, 0.3333, 0.4299], ["N", 0.8333, 0.6667, 0.4299], ["N", 0.8333, 0.1667, 0.4299], ["Ga", 0.0, 0.5, 0.387], ["Ga", 0.1667, 0.8333, 0.387], ["Ga", 0.0, 0.0, 0.387], ["Ga", 0.1667, 0.3333, 0.387], ["Ga", 0.3333, 0.6667, 0.387], ["Ga", 0.3333, 0.1667, 0.387], ["Ga", 0.5, 0.5, 0.387], ["Ga", 0.6667, 0.8333, 0.387], ["Ga", 0.5, 0.0, 0.387], ["Ga", 0.6667, 0.3333, 0.387], ["Ga", 0.8333, 0.6667, 0.387], ["Ga", 0.8333, 0.1667, 0.387], ["N", 0.1667, 0.6667, 0.373], ["N", 0.3333, 1.0, 0.373], ["N", 0.1667, 0.1667, 0.373], ["N", 0.3333, 0.5, 0.373], ["N", 0.5, 0.8333, 0.373], ["N", 0.5, 0.3333, 0.373], ["N", 0.6667, 0.6667, 0.373], ["N", 0.8333, 1.0, 0.373], ["N", 0.6667, 0.1667, 0.373], ["N", 0.8333, 0.5, 0.373], ["N", 0.0, 0.8333, 0.373], ["N", 1.0, 0.3333, 0.373], ["H", 0.3333, 1.0, 0.3506], ["H", 0.1667, 0.1667, 0.3506], ["H", 0.3333, 0.5, 0.3506], ["H", 0.5, 0.8333, 0.3506], ["H", 0.6667, 0.6667, 0.3506], ["H", 0.6667, 0.1667, 0.3506], ["H", 0.8333, 0.5, 0.3506], ["H", 0.0, 0.8333, 0.3506], ["H", 1.0, 0.3333, 0.3506], ["Ga", 0.0014, 0.4959, 0.9987], ["Ga", 0.1672, 0.8313, 0.9998], ["Ga", 0.0023, 0.0009, 0.998], ["Ga", 0.1621, 0.3316, 0.9997], ["Ga", 0.3323, 0.6657, 0.0003], ["Ga", 0.3282, 0.1706, 0.9993], ["Ga", 0.4991, 0.5002, 0.0009], ["Ga", 0.663, 0.8312, 0.9996], ["Ga", 0.501, 0.9989, 0.9992], ["Ga", 0.6598, 0.3238, 0.0005], ["Ga", 0.8322, 0.6642, 0.0072], ["Ga", 0.8321, 0.1697, 0.0008], ["N", 0.1629, 0.6644, 0.0144], ["N", 0.3329, 0.0023, 0.0121], ["N", 0.1622, 0.1651, 0.0147], ["N", 0.3316, 0.4978, 0.0138], ["N", 0.4988, 0.8323, 0.0145], ["N", 0.4983, 0.3337, 0.0146], ["N", 0.6669, 0.6676, 0.0147], ["N", 0.8328, 0.9987, 0.0119], ["N", 0.6632, 0.1627, 0.0155], ["N", 0.8313, 0.4951, 0.0123], ["N", 0.9995, 0.8329, 0.0136], ["N", 0.9985, 0.3341, 0.0153], ["Ga", 0.1662, 0.6661, 0.0567], ["Ga", 0.3343, 0.0011, 0.0559], ["Ga", 0.1664, 0.1669, 0.0568], ["Ga", 0.3324, 0.4993, 0.0566], ["Ga", 0.4996, 0.8335, 0.0568], ["Ga", 0.4993, 0.3329, 0.0569], ["Ga", 0.665, 0.667, 0.0579], ["Ga", 0.8338, 0.0002, 0.0559], ["Ga", 0.666, 0.1655, 0.0573], ["Ga", 0.8335, 0.4971, 0.0571], ["Ga", 0.0022, 0.8357, 0.0573], ["Ga", 0.0003, 0.3336, 0.0571], ["N", 0.0, 0.5, 0.0709], ["N", 0.1667, 0.8333, 0.0709], ["N", 0.0, 0.0, 0.0709], ["N", 0.1667, 0.3333, 0.0709], ["N", 0.3333, 0.6667, 0.0709], ["N", 0.3333, 0.1667, 0.0709], ["N", 0.5, 0.5, 0.0709], ["N", 0.6667, 0.8333, 0.0709], ["N", 0.5, 0.0, 0.0709], ["N", 0.6667, 0.3333, 0.0709], ["N", 0.8333, 0.6667, 0.0709], ["N", 0.8333, 0.1667, 0.0709], ["Ga", 0.0, 0.5, 0.1138], ["Ga", 0.1667, 0.8333, 0.1138], ["Ga", 0.0, 0.0, 0.1138], ["Ga", 0.1667, 0.3333, 0.1138], ["Ga", 0.3333, 0.6667, 0.1138], ["Ga", 0.3333, 0.1667, 0.1138], ["Ga", 0.5, 0.5, 0.1138], ["Ga", 0.6667, 0.8333, 0.1138], ["Ga", 0.5, 0.0, 0.1138], ["Ga", 0.6667, 0.3333, 0.1138], ["Ga", 0.8333, 0.6667, 0.1138], ["Ga", 0.8333, 0.1667, 0.1138], ["N", 0.1667, 0.6667, 0.1278], ["N", 0.3333, 1.0, 0.1278], ["N", 0.1667, 0.1667, 0.1278], ["N", 0.3333, 0.5, 0.1278], ["N", 0.5, 0.8333, 0.1278], ["N", 0.5, 0.3333, 0.1278], ["N", 0.6667, 0.6667, 0.1278], ["N", 0.8333, 1.0, 0.1278], ["N", 0.6667, 0.1667, 0.1278], ["N", 0.8333, 0.5, 0.1278], ["N", 0.0, 0.8333, 0.1278], ["N", 1.0, 0.3333, 0.1278], ["Ga", 0.1667, 0.6667, 0.1707], ["Ga", 0.3333, 1.0, 0.1707], ["Ga", 0.1667, 0.1667, 0.1707], ["Ga", 0.3333, 0.5, 0.1707], ["Ga", 0.5, 0.8333, 0.1707], ["Ga", 0.5, 0.3333, 0.1707], ["Ga", 0.6667, 0.6667, 0.1707], ["Ga", 0.8333, 1.0, 0.1707], ["Ga", 0.6667, 0.1667, 0.1707], ["Ga", 0.8333, 0.5, 0.1707], ["Ga", 0.0, 0.8333, 0.1707], ["Ga", 1.0, 0.3333, 0.1707], ["N", 0.0, 0.5, 0.1847], ["N", 0.1667, 0.8333, 0.1847], ["N", 0.0, 0.0, 0.1847], ["N", 0.1667, 0.3333, 0.1847], ["N", 0.3333, 0.6667, 0.1847], ["N", 0.3333, 0.1667, 0.1847], ["N", 0.5, 0.5, 0.1847], ["N", 0.6667, 0.8333, 0.1847], ["N", 0.5, 0.0, 0.1847], ["N", 0.6667, 0.3333, 0.1847], ["N", 0.8333, 0.6667, 0.1847], ["N", 0.8333, 0.1667, 0.1847], ["Ga", 0.0, 0.5, 0.2275], ["Ga", 0.1667, 0.8333, 0.2275], ["Ga", 0.0, 0.0, 0.2275], ["Ga", 0.1667, 0.3333, 0.2275], ["Ga", 0.3333, 0.6667, 0.2275], ["Ga", 0.3333, 0.1667, 0.2275], ["Ga", 0.5, 0.5, 0.2275], ["Ga", 0.6667, 0.8333, 0.2275], ["Ga", 0.5, 0.0, 0.2275], ["Ga", 0.6667, 0.3333, 0.2275], ["Ga", 0.8333, 0.6667, 0.2275], ["Ga", 0.8333, 0.1667, 0.2275], ["N", 0.1667, 0.6667, 0.2416], ["N", 0.3333, 1.0, 0.2416], ["N", 0.1667, 0.1667, 0.2416], ["N", 0.3333, 0.5, 0.2416], ["N", 0.5, 0.8333, 0.2416], ["N", 0.5, 0.3333, 0.2416], ["N", 0.6667, 0.6667, 0.2416], ["N", 0.8333, 1.0, 0.2416], ["N", 0.6667, 0.1667, 0.2416], ["N", 0.8333, 0.5, 0.2416], ["N", 0.0, 0.8333, 0.2416], ["N", 1.0, 0.3333, 0.2416], ["H", 0.3333, 1.0, 0.2639], ["H", 0.1667, 0.1667, 0.2639], ["H", 0.3333, 0.5, 0.2639], ["H", 0.5, 0.8333, 0.2639], ["H", 0.6667, 0.6667, 0.2639], ["H", 0.6667, 0.1667, 0.2639], ["H", 0.8333, 0.5, 0.2639], ["H", 0.0, 0.8333, 0.2639], ["H", 1.0, 0.3333, 0.2639], ["O", 0.9575, 0.4554, 0.6531], ["Al", 0.6878, 0.0897, 0.8328], ["Al", 0.8568, 0.9752, 0.6766], ["O", 0.6726, 0.3865, 0.8571], ["O", 0.2787, 0.6299, 0.8062], ["O", 0.2007, 0.1176, 0.7019], ["O", 0.7979, 0.1783, 0.755], ["O", 0.3872, 0.507, 0.9122], ["O", 0.4136, 0.716, 0.6501], ["O", 0.5986, 0.6613, 0.8151], ["O", 0.276, 0.8708, 0.7068], ["O", 0.3371, 0.8535, 0.8602], ["O", 0.6592, 0.038, 0.6991], ["O", 0.5627, 0.3781, 0.9096], ["O", 0.0826, 0.6527, 0.8486], ["O", 0.0049, 0.9016, 0.7505], ["Ga", 0.8033, 0.7727, 0.7388], ["O", 0.6497, 0.9566, 0.8068], ["O", 0.1906, 0.6427, 0.9073], ["Al", 0.1579, 0.7125, 0.686], ["Ga", 0.1341, 0.9301, 0.9317], ["O", 0.9779, 0.6376, 0.6967], ["O", 0.5, 0.7425, 0.6987], ["Al", 0.3384, 0.6278, 0.8969], ["O", 0.968, 0.7364, 0.8005], ["Al", 0.1351, 0.0483, 0.874], ["Al", 0.3653, 0.1877, 0.7702], ["O", 0.8452, 0.8212, 0.6994], ["O", 0.0252, 0.5017, 0.9575], ["O", 0.9819, 0.9551, 0.6549], ["O", 0.7829, 0.3055, 0.695], ["Al", 0.9591, 0.0963, 0.8296], ["O", 0.4876, 0.5044, 0.6582], ["Al", 0.0018, 0.3355, 0.6683], ["O", 0.7164, 0.4734, 0.8065], ["O", 0.0, 0.2286, 0.8009], ["Al", 0.6158, 0.2831, 0.8241], ["Al", 0.1031, 0.8827, 0.78], ["O", 0.1674, 0.1004, 0.9111], ["O", 0.81, 0.3271, 0.9141], ["Al", 0.8234, 0.4802, 0.6786], ["O", 0.1527, 0.3275, 0.6547], ["O", 0.3298, 0.6014, 0.8584], ["O", 0.123, 0.1493, 0.8448], ["Al", 0.6691, 0.3164, 0.8918], ["O", 0.8347, 0.1141, 0.8534], ["Ga", 0.8972, 0.3067, 0.7855], ["O", 0.1959, 0.2034, 0.7583], ["Al", 0.8583, 0.5709, 0.7832], ["O", 0.4817, 0.1827, 0.6931], ["Ga", 0.4898, 0.7216, 0.7381], ["O", 0.4878, 0.7611, 0.9135], ["Al", 0.9841, 0.7363, 0.8389], ["O", 0.8257, 0.6205, 0.6524], ["O", 0.0013, 0.2239, 0.9148], ["O", 0.6983, 0.8806, 0.6552], ["O", 0.1562, 0.8078, 0.9596], ["Al", 0.7149, 0.834, 0.8036], ["O", 0.3424, 0.0409, 0.7473], ["Al", 0.5555, 0.8828, 0.6731], ["O", 0.1146, 0.3073, 0.9611], ["O", 0.2973, 0.3643, 0.8094], ["Al", 0.9556, 0.3303, 0.9382], ["O", 0.9966, 0.7654, 0.9112], ["Al", 0.1884, 0.4762, 0.7206], ["Al", 0.2588, 0.6967, 0.8401], ["O", 0.2763, 0.9355, 0.9067], ["O", 0.4964, 0.4758, 0.8517], ["O", 0.3153, 0.2128, 0.9602], ["Al", 0.4118, 0.0342, 0.8756], ["Ga", 0.8583, 0.0802, 0.8936], ["O", 0.3217, 0.1229, 0.8615], ["Al", 0.5779, 0.8966, 0.9374], ["O", 0.1434, 0.4265, 0.7602], ["O", 0.6679, 0.6624, 0.9074], ["O", 0.587, 0.6296, 0.7394], ["O", 0.6602, 0.4666, 0.6986], ["Al", 0.6142, 0.4832, 0.7354], ["O", 0.1344, 0.8062, 0.6562], ["Al", 0.1729, 0.6013, 0.7745], ["Ga", 0.1566, 0.7785, 0.8847], ["Ga", 0.9512, 0.7759, 0.6738], ["O", 0.7447, 0.2408, 0.8097], ["O", 0.5288, 0.5122, 0.9607], ["O", 0.733, 0.8662, 0.7639], ["Ga", 0.6732, 0.9994, 0.7664], ["O", 0.3517, 0.2421, 0.655], ["Ga", 0.4889, 0.3344, 0.9462], ["Al", 0.5272, 0.3579, 0.6727], ["O", 0.2137, 0.5874, 0.688], ["Al", 0.1676, 0.3102, 0.7824], ["O", 0.8794, 0.9264, 0.8177], ["O", 0.0382, 0.0066, 0.9583], ["Al", 0.2884, 0.1749, 0.8268], ["O", 0.2132, 0.044, 0.7973], ["O", 0.3238, 0.6721, 0.961], ["O", 0.6534, 0.3274, 0.6529], ["Al", 0.6679, 0.5444, 0.8361], ["O", 0.4525, 0.2354, 0.8068], ["O", 0.7909, 0.6004, 0.751], ["Ga", 0.663, 0.1681, 0.9371], ["O", 0.9196, 0.957, 0.8854], ["O", 0.1862, 0.779, 0.77], ["O", 0.292, 0.6557, 0.7418], ["Al", 0.6225, 0.1647, 0.6791], ["Al", 0.3906, 0.5872, 0.6771], ["O", 0.5494, 0.1409, 0.9022], ["O", 0.088, 0.8817, 0.8596], ["Al", 0.5388, 0.6464, 0.9353], ["Al", 0.1147, 0.1767, 0.9385], ["O", 0.4976, 0.8893, 0.7521], ["Ga", 0.8372, 0.1892, 0.7148], ["O", 0.8233, 0.2161, 0.963], ["O", 0.9729, 0.4985, 0.7804], ["O", 0.5279, 0.0129, 0.6542], ["Ga", 0.4003, 0.5419, 0.8263], ["O", 0.5551, 0.1124, 0.8462], ["O", 0.878, 0.1592, 0.6564], ["O", 0.0258, 0.3391, 0.7067], ["O", 0.711, 0.031, 0.9177], ["O", 0.5341, 0.9994, 0.9594], ["Al", 0.3258, 0.8645, 0.7445], ["Al", 0.2428, 0.2722, 0.6794], ["Ga", 0.5198, 0.4938, 0.8902], ["Ga", 0.0677, 0.0732, 0.7322], ["O", 0.6126, 0.2847, 0.9616], ["O", 0.6324, 0.7982, 0.9597], ["O", 0.4898, 0.3298, 0.7502], ["O", 0.9219, 0.0733, 0.7112], ["Al", 0.1748, 0.6634, 0.9455], ["Al", 0.3258, 0.0587, 0.7085], ["O", 0.8174, 0.6729, 0.8554], ["Ga", 0.8487, 0.7684, 0.8922], ["O", 0.3097, 0.4294, 0.7022]]}, "structure_after_r2scan": {"lattice_angstrom": [[9.567, 5.524, 0.0], [-9.567, 5.524, 0.0], [0.0, 0.0, 45.657]], "sites_fractional": [["Ga", 0.9967, 0.4984, 0.6137], ["Ga", 0.1642, 0.8311, 0.6162], ["Ga", 0.9986, 0.993, 0.6148], ["Ga", 0.167, 0.3325, 0.6134], ["Ga", 0.3429, 0.6751, 0.6129], ["Ga", 0.3358, 0.1759, 0.616], ["Ga", 0.4996, 0.5047, 0.617], ["Ga", 0.6702, 0.8385, 0.6151], ["Ga", 0.5035, 0.0036, 0.614], ["Ga", 0.6686, 0.3341, 0.6124], ["Ga", 0.8302, 0.6596, 0.6134], ["Ga", 0.8386, 0.1632, 0.6157], ["N", 0.1688, 0.6669, 0.6015], ["N", 0.3328, 0.0038, 0.6029], ["N", 0.1653, 0.1637, 0.6013], ["N", 0.3337, 0.5008, 0.6008], ["N", 0.5076, 0.842, 0.5987], ["N", 0.5016, 0.3387, 0.6006], ["N", 0.6657, 0.6688, 0.6016], ["N", 0.8376, 0.0001, 0.6], ["N", 0.6732, 0.1683, 0.6008], ["N", 0.8334, 0.4978, 0.5985], ["N", 0.9992, 0.8284, 0.6003], ["N", 0.0011, 0.3327, 0.6002], ["Ga", 0.1668, 0.6668, 0.5582], ["Ga", 0.333, 0.0007, 0.5588], ["Ga", 0.1663, 0.1657, 0.5581], ["Ga", 0.3339, 0.5, 0.5579], ["Ga", 0.5019, 0.835, 0.557], ["Ga", 0.4999, 0.3345, 0.558], ["Ga", 0.666, 0.667, 0.5584], ["Ga", 0.8338, 0.0001, 0.5578], ["Ga", 0.6682, 0.1667, 0.5579], ["Ga", 0.8334, 0.4998, 0.5568], ["Ga", 1.0, 0.8327, 0.5578], ["Ga", 0.9996, 0.3328, 0.5577], ["N", 0.0, 0.5, 0.5436], ["N", 0.1667, 0.8333, 0.5436], ["N", 0.0, 0.0, 0.5436], ["N", 0.1667, 0.3333, 0.5436], ["N", 0.3333, 0.6667, 0.5436], ["N", 0.3333, 0.1667, 0.5436], ["N", 0.5, 0.5, 0.5436], ["N", 0.6667, 0.8333, 0.5436], ["N", 0.5, 0.0, 0.5436], ["N", 0.6667, 0.3333, 0.5436], ["N", 0.8333, 0.6667, 0.5436], ["N", 0.8333, 0.1667, 0.5436], ["Ga", 0.0, 0.5, 0.5008], ["Ga", 0.1667, 0.8333, 0.5008], ["Ga", 0.0, 0.0, 0.5008], ["Ga", 0.1667, 0.3333, 0.5008], ["Ga", 0.3333, 0.6667, 0.5008], ["Ga", 0.3333, 0.1667, 0.5008], ["Ga", 0.5, 0.5, 0.5008], ["Ga", 0.6667, 0.8333, 0.5008], ["Ga", 0.5, 0.0, 0.5008], ["Ga", 0.6667, 0.3333, 0.5008], ["Ga", 0.8333, 0.6667, 0.5008], ["Ga", 0.8333, 0.1667, 0.5008], ["N", 0.1667, 0.6667, 0.4867], ["N", 0.3333, 1.0, 0.4867], ["N", 0.1667, 0.1667, 0.4867], ["N", 0.3333, 0.5, 0.4867], ["N", 0.5, 0.8333, 0.4867], ["N", 0.5, 0.3333, 0.4867], ["N", 0.6667, 0.6667, 0.4867], ["N", 0.8333, 1.0, 0.4867], ["N", 0.6667, 0.1667, 0.4867], ["N", 0.8333, 0.5, 0.4867], ["N", 0.0, 0.8333, 0.4867], ["N", 1.0, 0.3333, 0.4867], ["Ga", 0.1667, 0.6667, 0.4439], ["Ga", 0.3333, 1.0, 0.4439], ["Ga", 0.1667, 0.1667, 0.4439], ["Ga", 0.3333, 0.5, 0.4439], ["Ga", 0.5, 0.8333, 0.4439], ["Ga", 0.5, 0.3333, 0.4439], ["Ga", 0.6667, 0.6667, 0.4439], ["Ga", 0.8333, 1.0, 0.4439], ["Ga", 0.6667, 0.1667, 0.4439], ["Ga", 0.8333, 0.5, 0.4439], ["Ga", 0.0, 0.8333, 0.4439], ["Ga", 1.0, 0.3333, 0.4439], ["N", 0.0, 0.5, 0.4299], ["N", 0.1667, 0.8333, 0.4299], ["N", 0.0, 0.0, 0.4299], ["N", 0.1667, 0.3333, 0.4299], ["N", 0.3333, 0.6667, 0.4299], ["N", 0.3333, 0.1667, 0.4299], ["N", 0.5, 0.5, 0.4299], ["N", 0.6667, 0.8333, 0.4299], ["N", 0.5, 0.0, 0.4299], ["N", 0.6667, 0.3333, 0.4299], ["N", 0.8333, 0.6667, 0.4299], ["N", 0.8333, 0.1667, 0.4299], ["Ga", 0.0, 0.5, 0.387], ["Ga", 0.1667, 0.8333, 0.387], ["Ga", 0.0, 0.0, 0.387], ["Ga", 0.1667, 0.3333, 0.387], ["Ga", 0.3333, 0.6667, 0.387], ["Ga", 0.3333, 0.1667, 0.387], ["Ga", 0.5, 0.5, 0.387], ["Ga", 0.6667, 0.8333, 0.387], ["Ga", 0.5, 0.0, 0.387], ["Ga", 0.6667, 0.3333, 0.387], ["Ga", 0.8333, 0.6667, 0.387], ["Ga", 0.8333, 0.1667, 0.387], ["N", 0.1667, 0.6667, 0.373], ["N", 0.3333, 1.0, 0.373], ["N", 0.1667, 0.1667, 0.373], ["N", 0.3333, 0.5, 0.373], ["N", 0.5, 0.8333, 0.373], ["N", 0.5, 0.3333, 0.373], ["N", 0.6667, 0.6667, 0.373], ["N", 0.8333, 1.0, 0.373], ["N", 0.6667, 0.1667, 0.373], ["N", 0.8333, 0.5, 0.373], ["N", 0.0, 0.8333, 0.373], ["N", 1.0, 0.3333, 0.373], ["H", 0.3333, 1.0, 0.3506], ["H", 0.1667, 0.1667, 0.3506], ["H", 0.3333, 0.5, 0.3506], ["H", 0.5, 0.8333, 0.3506], ["H", 0.6667, 0.6667, 0.3506], ["H", 0.6667, 0.1667, 0.3506], ["H", 0.8333, 0.5, 0.3506], ["H", 0.0, 0.8333, 0.3506], ["H", 1.0, 0.3333, 0.3506], ["Ga", 0.0016, 0.496, 0.9985], ["Ga", 0.1669, 0.8311, 0.9996], ["Ga", 0.0023, 0.0011, 0.998], ["Ga", 0.1622, 0.3313, 0.9995], ["Ga", 0.332, 0.6658, 0.0002], ["Ga", 0.3282, 0.1705, 0.9991], ["Ga", 0.4993, 0.5001, 0.0007], ["Ga", 0.6626, 0.8308, 0.9993], ["Ga", 0.5012, 0.9987, 0.999], ["Ga", 0.6597, 0.3236, 0.0003], ["Ga", 0.8324, 0.6647, 0.0066], ["Ga", 0.8323, 0.1702, 0.0006], ["N", 0.1628, 0.6644, 0.0144], ["N", 0.3331, 0.0021, 0.012], ["N", 0.1626, 0.1653, 0.0147], ["N", 0.3319, 0.498, 0.0136], ["N", 0.4989, 0.8323, 0.0145], ["N", 0.4984, 0.3338, 0.0145], ["N", 0.6669, 0.6676, 0.0146], ["N", 0.8326, 0.9988, 0.0118], ["N", 0.6633, 0.1628, 0.0154], ["N", 0.8315, 0.4953, 0.0122], ["N", 0.9998, 0.8332, 0.0136], ["N", 0.9989, 0.3343, 0.0152], ["Ga", 0.1662, 0.6661, 0.0566], ["Ga", 0.3343, 0.0012, 0.0558], ["Ga", 0.1664, 0.1671, 0.0567], ["Ga", 0.3323, 0.4993, 0.0564], ["Ga", 0.4996, 0.8336, 0.0567], ["Ga", 0.4992, 0.333, 0.0568], ["Ga", 0.665, 0.667, 0.0577], ["Ga", 0.8336, 0.0002, 0.0557], ["Ga", 0.666, 0.1655, 0.0572], ["Ga", 0.8335, 0.4972, 0.0569], ["Ga", 0.002, 0.8356, 0.0571], ["Ga", 0.0003, 0.3336, 0.057], ["N", 0.0, 0.5, 0.0709], ["N", 0.1667, 0.8333, 0.0709], ["N", 0.0, 0.0, 0.0709], ["N", 0.1667, 0.3333, 0.0709], ["N", 0.3333, 0.6667, 0.0709], ["N", 0.3333, 0.1667, 0.0709], ["N", 0.5, 0.5, 0.0709], ["N", 0.6667, 0.8333, 0.0709], ["N", 0.5, 0.0, 0.0709], ["N", 0.6667, 0.3333, 0.0709], ["N", 0.8333, 0.6667, 0.0709], ["N", 0.8333, 0.1667, 0.0709], ["Ga", 0.0, 0.5, 0.1138], ["Ga", 0.1667, 0.8333, 0.1138], ["Ga", 0.0, 0.0, 0.1138], ["Ga", 0.1667, 0.3333, 0.1138], ["Ga", 0.3333, 0.6667, 0.1138], ["Ga", 0.3333, 0.1667, 0.1138], ["Ga", 0.5, 0.5, 0.1138], ["Ga", 0.6667, 0.8333, 0.1138], ["Ga", 0.5, 0.0, 0.1138], ["Ga", 0.6667, 0.3333, 0.1138], ["Ga", 0.8333, 0.6667, 0.1138], ["Ga", 0.8333, 0.1667, 0.1138], ["N", 0.1667, 0.6667, 0.1278], ["N", 0.3333, 1.0, 0.1278], ["N", 0.1667, 0.1667, 0.1278], ["N", 0.3333, 0.5, 0.1278], ["N", 0.5, 0.8333, 0.1278], ["N", 0.5, 0.3333, 0.1278], ["N", 0.6667, 0.6667, 0.1278], ["N", 0.8333, 1.0, 0.1278], ["N", 0.6667, 0.1667, 0.1278], ["N", 0.8333, 0.5, 0.1278], ["N", 0.0, 0.8333, 0.1278], ["N", 1.0, 0.3333, 0.1278], ["Ga", 0.1667, 0.6667, 0.1707], ["Ga", 0.3333, 1.0, 0.1707], ["Ga", 0.1667, 0.1667, 0.1707], ["Ga", 0.3333, 0.5, 0.1707], ["Ga", 0.5, 0.8333, 0.1707], ["Ga", 0.5, 0.3333, 0.1707], ["Ga", 0.6667, 0.6667, 0.1707], ["Ga", 0.8333, 1.0, 0.1707], ["Ga", 0.6667, 0.1667, 0.1707], ["Ga", 0.8333, 0.5, 0.1707], ["Ga", 0.0, 0.8333, 0.1707], ["Ga", 1.0, 0.3333, 0.1707], ["N", 0.0, 0.5, 0.1847], ["N", 0.1667, 0.8333, 0.1847], ["N", 0.0, 0.0, 0.1847], ["N", 0.1667, 0.3333, 0.1847], ["N", 0.3333, 0.6667, 0.1847], ["N", 0.3333, 0.1667, 0.1847], ["N", 0.5, 0.5, 0.1847], ["N", 0.6667, 0.8333, 0.1847], ["N", 0.5, 0.0, 0.1847], ["N", 0.6667, 0.3333, 0.1847], ["N", 0.8333, 0.6667, 0.1847], ["N", 0.8333, 0.1667, 0.1847], ["Ga", 0.0, 0.5, 0.2275], ["Ga", 0.1667, 0.8333, 0.2275], ["Ga", 0.0, 0.0, 0.2275], ["Ga", 0.1667, 0.3333, 0.2275], ["Ga", 0.3333, 0.6667, 0.2275], ["Ga", 0.3333, 0.1667, 0.2275], ["Ga", 0.5, 0.5, 0.2275], ["Ga", 0.6667, 0.8333, 0.2275], ["Ga", 0.5, 0.0, 0.2275], ["Ga", 0.6667, 0.3333, 0.2275], ["Ga", 0.8333, 0.6667, 0.2275], ["Ga", 0.8333, 0.1667, 0.2275], ["N", 0.1667, 0.6667, 0.2416], ["N", 0.3333, 1.0, 0.2416], ["N", 0.1667, 0.1667, 0.2416], ["N", 0.3333, 0.5, 0.2416], ["N", 0.5, 0.8333, 0.2416], ["N", 0.5, 0.3333, 0.2416], ["N", 0.6667, 0.6667, 0.2416], ["N", 0.8333, 1.0, 0.2416], ["N", 0.6667, 0.1667, 0.2416], ["N", 0.8333, 0.5, 0.2416], ["N", 0.0, 0.8333, 0.2416], ["N", 1.0, 0.3333, 0.2416], ["H", 0.3333, 1.0, 0.2639], ["H", 0.1667, 0.1667, 0.2639], ["H", 0.3333, 0.5, 0.2639], ["H", 0.5, 0.8333, 0.2639], ["H", 0.6667, 0.6667, 0.2639], ["H", 0.6667, 0.1667, 0.2639], ["H", 0.8333, 0.5, 0.2639], ["H", 0.0, 0.8333, 0.2639], ["H", 1.0, 0.3333, 0.2639], ["O", 0.9561, 0.4553, 0.653], ["Al", 0.6885, 0.0913, 0.8328], ["Al", 0.8554, 0.9736, 0.6769], ["O", 0.6722, 0.3872, 0.8572], ["O", 0.2782, 0.6308, 0.806], ["O", 0.1992, 0.1181, 0.702], ["O", 0.7979, 0.1787, 0.755], ["O", 0.3878, 0.506, 0.9119], ["O", 0.4123, 0.7157, 0.6501], ["O", 0.6004, 0.6632, 0.8151], ["O", 0.2744, 0.8714, 0.7069], ["O", 0.3369, 0.8538, 0.8601], ["O", 0.6582, 0.0379, 0.6992], ["O", 0.5624, 0.3774, 0.9094], ["O", 0.082, 0.6526, 0.8486], ["O", 0.0045, 0.9012, 0.7504], ["Ga", 0.8023, 0.7733, 0.7389], ["O", 0.6503, 0.9578, 0.8069], ["O", 0.1907, 0.642, 0.9073], ["Al", 0.1567, 0.7126, 0.6863], ["Ga", 0.1336, 0.9299, 0.9315], ["O", 0.9763, 0.6371, 0.6968], ["O", 0.4985, 0.7429, 0.6987], ["Al", 0.3381, 0.6263, 0.8968], ["O", 0.9672, 0.7371, 0.8006], ["Al", 0.1359, 0.0488, 0.8739], ["Al", 0.3646, 0.189, 0.7702], ["O", 0.8423, 0.82, 0.6994], ["O", 0.0252, 0.5011, 0.9573], ["O", 0.979, 0.9533, 0.6548], ["O", 0.7818, 0.3053, 0.6949], ["Al", 0.9607, 0.0989, 0.8296], ["O", 0.486, 0.5041, 0.6582], ["Al", 0.0005, 0.3358, 0.6683], ["O", 0.716, 0.4745, 0.8065], ["O", 0.0001, 0.2296, 0.8009], ["Al", 0.6166, 0.2849, 0.8241], ["Al", 0.1023, 0.8831, 0.7801], ["O", 0.1668, 0.1005, 0.911], ["O", 0.8106, 0.3273, 0.9137], ["Al", 0.8213, 0.4798, 0.6788], ["O", 0.152, 0.3285, 0.6547], ["O", 0.3303, 0.6022, 0.8584], ["O", 0.1243, 0.1506, 0.8448], ["Al", 0.6686, 0.3157, 0.8916], ["O", 0.8358, 0.1156, 0.8534], ["Ga", 0.8974, 0.3078, 0.7854], ["O", 0.1945, 0.2037, 0.7582], ["Al", 0.8577, 0.5719, 0.7832], ["O", 0.4799, 0.1822, 0.6931], ["Ga", 0.4873, 0.7217, 0.7381], ["O", 0.4875, 0.76, 0.9133], ["Al", 0.9839, 0.7364, 0.8389], ["O", 0.8249, 0.6204, 0.6526], ["O", 0.0012, 0.2237, 0.9148], ["O", 0.6972, 0.8817, 0.6552], ["O", 0.1552, 0.8069, 0.9595], ["Al", 0.717, 0.8365, 0.8036], ["O", 0.3419, 0.0419, 0.7474], ["Al", 0.5543, 0.8828, 0.6733], ["O", 0.1156, 0.3071, 0.961], ["O", 0.2979, 0.3664, 0.8088], ["Al", 0.9555, 0.3303, 0.9379], ["O", 0.9949, 0.7644, 0.9114], ["Al", 0.1869, 0.4767, 0.7205], ["Al", 0.2581, 0.6963, 0.8401], ["O", 0.2759, 0.9356, 0.9068], ["O", 0.4954, 0.475, 0.8513], ["O", 0.3158, 0.2115, 0.9601], ["Al", 0.4123, 0.0344, 0.8754], ["Ga", 0.8584, 0.0802, 0.8935], ["O", 0.3217, 0.1218, 0.8614], ["Al", 0.5772, 0.8958, 0.9371], ["O", 0.1411, 0.4266, 0.76], ["O", 0.6678, 0.6613, 0.9071], ["O", 0.585, 0.6305, 0.7396], ["O", 0.6584, 0.4664, 0.6988], ["Al", 0.6123, 0.4846, 0.7356], ["O", 0.1324, 0.8044, 0.6562], ["Al", 0.1715, 0.602, 0.7746], ["Ga", 0.1571, 0.7787, 0.8845], ["Ga", 0.9496, 0.7752, 0.6742], ["O", 0.7446, 0.2417, 0.8097], ["O", 0.5285, 0.5112, 0.9605], ["O", 0.7346, 0.8687, 0.764], ["Ga", 0.6724, 1.0, 0.7665], ["O", 0.35, 0.2424, 0.6551], ["Ga", 0.489, 0.3332, 0.9459], ["Al", 0.5258, 0.3572, 0.673], ["O", 0.2118, 0.5872, 0.6879], ["Al", 0.167, 0.3113, 0.7822], ["O", 0.8816, 0.9295, 0.8175], ["O", 0.0377, 0.0066, 0.9583], ["Al", 0.2888, 0.1738, 0.8268], ["O", 0.2124, 0.0443, 0.7972], ["O", 0.3225, 0.6719, 0.961], ["O", 0.6516, 0.3277, 0.6529], ["Al", 0.667, 0.5475, 0.8356], ["O", 0.4528, 0.2351, 0.8068], ["O", 0.7896, 0.601, 0.7511], ["Ga", 0.6637, 0.1678, 0.9369], ["O", 0.9189, 0.9566, 0.8855], ["O", 0.1852, 0.7798, 0.77], ["O", 0.2899, 0.656, 0.7418], ["Al", 0.6209, 0.1641, 0.6795], ["Al", 0.3898, 0.5877, 0.6772], ["O", 0.5484, 0.1407, 0.9024], ["O", 0.0872, 0.8814, 0.8598], ["Al", 0.5397, 0.6453, 0.9349], ["Al", 0.1141, 0.1761, 0.9383], ["O", 0.4969, 0.89, 0.7521], ["Ga", 0.8365, 0.1895, 0.7149], ["O", 0.824, 0.2155, 0.9627], ["O", 0.972, 0.4996, 0.7803], ["O", 0.5277, 0.0133, 0.6542], ["Ga", 0.4001, 0.5422, 0.8261], ["O", 0.5562, 0.1136, 0.8465], ["O", 0.878, 0.1599, 0.6561], ["O", 0.0247, 0.3391, 0.7066], ["O", 0.7096, 0.03, 0.9172], ["O", 0.5352, 0.9989, 0.9594], ["Al", 0.3252, 0.8652, 0.7447], ["Al", 0.241, 0.2726, 0.6795], ["Ga", 0.5202, 0.4925, 0.8897], ["Ga", 0.0663, 0.073, 0.7324], ["O", 0.6129, 0.2842, 0.9615], ["O", 0.6314, 0.7972, 0.9594], ["O", 0.4879, 0.3312, 0.7502], ["O", 0.9214, 0.0734, 0.7111], ["Al", 0.1742, 0.6633, 0.9453], ["Al", 0.3241, 0.0591, 0.7088], ["O", 0.817, 0.6737, 0.8552], ["Ga", 0.8485, 0.7683, 0.8919], ["O", 0.3086, 0.4298, 0.7022]]}, "definitions": "The barrier for holes is the channel's valence edge less the insulator's, and that for electrons is the insulator's conduction edge less the channel's. By our own rule, the glass's valence edge passes over one filled level for every 20 anions, which in oxides usually puts it 0.2 to 0.7 eV under the highest, and with nitrogen can put it further. Its conduction edge passes over up to as many empty levels that are spread over fewer than ten atoms.", "run_times": ["r²SCAN and HSE06 on the channel's crystal (4 atoms): 11 s on 16 vCPUs (Intel Xeon).", "melt, quench and vibrations of the glass with PET-MAD, 6 runs (125 atoms): 1,809 to 3,033 s each on 4 vCPUs (AMD EPYC, Intel Xeon).", "r²SCAN relaxation of the glass in the DFT code, 6 runs (125 atoms): 130 to 569 s each on 16 vCPUs (AMD EPYC).", "levels of the glass in the DFT code, once with HSE06 and twice with dielectric-dependent PBE0, 6 runs (125 atoms): 205 to 572 s each on 16 vCPUs (AMD EPYC, Intel Xeon).", "melt and quench of the insulator on the channel with PET-MAD, 10 runs (302 atoms): 811 to 1,834 s each on 16 vCPUs (AMD EPYC, Intel Xeon).", "r²SCAN relaxation of the stack in the DFT code, 10 runs (392 atoms): 321 to 661 s each on 16 vCPUs (AMD EPYC, Intel Xeon)."]}